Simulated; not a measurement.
{"material": "P6₃/mmc Ho(0001) on C2/c Ta₆S(10-1)", "family": "joints between two conductors", "design": {"substrate": "Ta6S", "film": "Ho", "fit": 1}, "method": "One abrupt interface between two stoichiometric slabs in vacuum, at 0 K, with the film strained to the substrate. Indices are on the axes of each space group's standard setting. Each crystal was relaxed beforehand in r²SCAN+rVV10 in VASP. The learned potential PET-MAD ranked its faces and endings, and with D3 chose the arrangement, and but for magnetic metals and some other magnets set the film's thinning and inner displacements and each slab's far face, which DFT holds as they are. r²SCAN+rVV10 in our DFT code (PAW, 480 eV, dipole correction) relaxed up to 6 Å on each side of the interface, and the same atoms of each slab alone, for up to three pairs of endings. The values are those of the pair with the highest work of separation less the cost of its two cuts, which is the potential's less what the bare slabs gain in DFT.", "check_against_measurements": {"summary": "The works were compared with published values for 30 pairs. The 6 pairs of solid elements, whose values rest on estimated surface energies, were 0.27 J/m² off (root mean square), but the 24 of a metal on a carbide, nitride or boride, mostly measured as liquid drops and then raised by 28% (the median by which the solid metals' calculated surface energies exceed their liquids' measured surface tensions), were 1.3 J/m² too high on average, and their differences hardly beat predicting none (1.15 against 1.26 J/m²). The work functions of 41 faces, nearly all of elements, were 0.31 eV off, and 0.11 eV too low on average. Works between other compounds, and the distance, are unchecked. About a fifth of the library was added after this comparison: most of its magnets, ordered alloys and semimetals, every crystal of over 24 atoms, and those with Pr, Nd or a noble gas.", "properties": {"work of separation": {"bar": "missed, with an error in a change of 1.18 J/m², against a bar of 0.45 and 1.44 for predicting no change", "least_change_taken_as_resolved": "1.45 J/m²"}, "contact potential": {"bar": "missed, with an error in a change of 0.41 eV, against a bar of 0.30 and 0.82 for predicting no change", "least_change_taken_as_resolved": "0.45 eV"}}}, "warnings": ["The 4f electrons of Ho are held in the core, as for a trivalent atom, by pslibrary's PAW files with an added f projector that was set by agreement with VASP.", "Only those faces of Ta₆S that have small cells were tried, so it may have one of lower energy.", "Nothing tests whether the two crystals would react, or whether this interface could be grown. Other faces, endings or oxygen contents can give very different values."], "caution": "Some of these results are doubtful; see the notes after them.", "substrate": {"formula": "Ta6S", "space_group": "C2/c", "lattice_lengths_A": [14.161, 5.256, 14.791], "face": "(10-1)", "cells_in_the_ending": 1, "outer_planes_before_relaxing": "Ta₂, Ta₂ at 0.3 Å, Ta₂S₂ at 0.8 Å, Ta₂ at 1.2 Å", "bare_work_function_eV": 3.89}, "film": {"formula": "Ho", "space_group": "P6_3/mmc", "lattice_lengths_A": [3.595, 3.595, 5.544], "face": "(0001)", "cells_in_the_ending": 1, "outer_planes_before_relaxing": "Ho, Ho at 2.8 Å", "note": "The lattice lengths are the unstrained crystal's, and the bare levels the strained film's.", "bare_work_function_eV": 3.47}, "fit": "15 cells of Ho(0001) on 2 of Ta₆S(10-1), with [11-20] along [010], in 156.7 Å² and 187 atoms; the film is strained by −2.5% and −4.2% in the plane and +2.9% along its normal", "values": {"work_of_separation_J_per_m2": 3.06, "shortest_distance_across_A": 2.57, "contact_potential_eV": -0.41}, "standard_errors": {}, "definitions": {"work_of_separation_J_per_m2": "The energy to part the interface into two relaxed slabs, with the film still strained.", "shortest_distance_across_A": "The shortest distance between an atom of the substrate and one of the film.", "contact_potential_eV": "The film's work function less the substrate's, on the bare faces that join."}, "search": ["the learned potential PET-MAD, with D3's dispersion, relaxed 32 placings, and has a work of separation of 3.04 J/m² for this one", "Ta₆S ends, before relaxing and in one cell of its face, in Ta₂, Ta₂ at 0.3 Å, Ta₂S₂ at 0.8 Å, Ta₂ at 1.2 Å", "Ho ends, before relaxing and in one cell of its face, in Ho, Ho at 2.8 Å", "the potential has no spin, and was given Y in place of Ho"], "other_endings": [], "bonding": "shortest distance across 2.57 Å (Ho–S, the film's atom first); contacts within 1.17 times their covalent radii and 0.7 Å of both atoms' shortest: Ho–S 6.4 per nm² at 2.57–3.35 Å, Ho–Ta 21.7 per nm² at 2.67–3.51 Å", "structure": {"cell_A": [[-10.513, 0.0, 0.0], [-5.256, -14.904, 0.0], [0.0, 0.0, 38.4]], "symbols": "Ta Ta Ta Ta S S Ta Ta Ta Ta Ta Ta Ta Ta Ta Ta Ta Ta Ta Ta Ta Ta S S Ta Ta Ta Ta Ta Ta Ta Ta S S Ta Ta Ta Ta Ta Ta Ta Ta Ta Ta Ta Ta Ta Ta Ta Ta S S Ta Ta Ta Ta Ta Ta Ta Ta S S Ta Ta Ta Ta Ta Ta Ta Ta Ta Ta Ta Ta Ta Ta Ta Ta S S Ta Ta Ta Ta Ta Ta Ta Ta S S Ta Ta Ta Ta Ta Ta Ta Ta Ta Ta Ta Ta Ta Ta Ta Ta S S Ta Ta Ta Ta Ho Ho Ho Ho Ho Ho Ho Ho Ho Ho Ho Ho Ho Ho Ho Ho Ho Ho Ho Ho Ho Ho Ho Ho Ho Ho Ho Ho Ho Ho Ho Ho Ho Ho Ho Ho Ho Ho Ho Ho Ho Ho Ho Ho Ho Ho Ho Ho Ho Ho Ho Ho Ho Ho Ho Ho Ho Ho Ho Ho Ho Ho Ho Ho Ho Ho Ho Ho Ho Ho Ho Ho Ho Ho Ho", "substrate_atoms": 112, "positions_from_the_learned_potential_A": [[-8.85, -7.67, 6.74], [-9.55, -0.21, 6.74], [-6.99, -13.77, 6.84], [-6.14, -6.32, 6.83], [-7.47, -11.24, 6.99], [-5.68, -3.79, 6.99], [-6.98, -1.7, 7.52], [-6.16, -9.15, 7.52], [-8.8, -5.02, 7.73], [-9.59, -12.48, 7.73], [-8.87, -9.75, 8.7], [-9.52, -2.3, 8.71], [-5.69, -14.63, 9.12], [-7.45, -7.17, 9.12], [-10.09, -7.14, 9.19], [-8.31, -14.59, 9.2], [-6.94, -12.02, 9.41], [-6.19, -4.57, 9.41], [-7.02, -1.97, 10.52], [-6.12, -9.42, 10.52], [-8.67, -5.07, 10.8], [-9.72, -12.52, 10.8], [-8.34, -10.48, 10.96], [-10.06, -3.03, 10.96], [-8.69, -8.09, 11.41], [-9.71, -0.64, 11.41], [-6.94, -14.16, 11.71], [-6.2, -6.7, 11.71], [-6.2, -4.17, 12.66], [-6.94, -11.62, 12.66], [-9.73, -10.26, 12.97], [-8.68, -2.81, 12.97], [-10.07, -7.85, 13.41], [-8.34, -0.4, 13.41], [-9.73, -13.27, 13.56], [-8.65, -5.82, 13.58], [-6.13, -1.48, 13.84], [-7.06, -8.91, 13.9], [-6.08, -6.36, 15.17], [-6.98, -13.8, 15.0], [-8.37, -11.23, 15.19], [-10.06, -3.73, 15.2], [-7.4, -3.74, 15.27], [-5.73, -11.19, 15.23], [-9.68, -8.62, 15.67], [-8.8, -1.15, 15.68], [-9.73, -13.45, 16.58], [-8.82, -5.91, 16.65], [-6.15, -1.67, 16.85], [-7.05, -9.17, 16.87], [-6.96, -6.85, 17.8], [-7.64, -14.69, 17.42], [-5.88, -4.57, 17.6], [-7.05, -12.15, 17.5], [-9.56, -10.76, 17.71], [-8.69, -3.38, 17.71], [-3.59, -7.67, 6.74], [-4.29, -0.21, 6.74], [-12.25, -13.77, 6.84], [-11.4, -6.32, 6.83], [-12.72, -11.24, 6.99], [-10.93, -3.79, 6.99], [-1.72, -1.7, 7.52], [-11.42, -9.15, 7.52], [-3.54, -5.02, 7.73], [-14.85, -12.48, 7.73], [-3.62, -9.75, 8.7], [-4.26, -2.3, 8.71], [-10.94, -14.63, 9.12], [-12.71, -7.17, 9.12], [-4.83, -7.14, 9.19], [-13.56, -14.59, 9.2], [-12.2, -12.02, 9.41], [-11.45, -4.57, 9.41], [-1.76, -1.97, 10.52], [-11.38, -9.42, 10.52], [-3.42, -5.07, 10.8], [-4.46, -12.52, 10.8], [-13.6, -10.48, 10.96], [-4.8, -3.03, 10.96], [-3.44, -8.09, 11.41], [-4.45, -0.64, 11.41], [-12.19, -14.16, 11.71], [-11.46, -6.7, 11.71], [-11.46, -4.17, 12.66], [-12.19, -11.62, 12.66], [-4.46, -10.25, 12.97], [-3.43, -2.81, 12.96], [-4.85, -7.83, 13.41], [-3.03, -0.39, 13.36], [-14.98, -13.27, 13.56], [-3.42, -5.82, 13.57], [-0.82, -1.47, 13.86], [-12.3, -8.93, 13.87], [-11.42, -6.29, 14.93], [-12.25, -13.75, 14.94], [-13.61, -11.2, 15.23], [-4.78, -3.75, 15.2], [-2.15, -3.69, 15.25], [-11.0, -11.16, 15.29], [-4.3, -8.63, 15.65], [-3.62, -1.11, 15.55], [-14.91, -13.4, 16.63], [-3.34, -5.92, 16.68], [-0.78, -1.63, 16.86], [-12.34, -9.19, 17.06], [-11.08, -7.0, 17.32], [-12.71, -14.5, 17.34], [-11.46, -4.51, 17.62], [-12.32, -12.01, 17.61], [-4.54, -10.67, 17.69], [-3.49, -2.96, 17.63], [-5.26, -13.7, 31.66], [-7.0, -12.74, 28.82], [-5.25, -13.72, 25.86], [-7.02, -12.72, 22.88], [-5.3, -13.34, 19.82], [-7.01, -10.71, 31.66], [-8.76, -9.76, 28.82], [-7.0, -10.74, 25.86], [-8.75, -9.75, 23.02], [-7.02, -10.41, 20.0], [-8.76, -7.73, 31.66], [-10.51, -6.78, 28.82], [-8.76, -7.76, 25.86], [-10.43, -6.78, 22.8], [-9.16, -7.88, 19.13], [-10.51, -4.75, 31.66], [-1.75, -3.8, 28.82], [-10.51, -4.78, 25.86], [-1.79, -3.79, 22.99], [-10.38, -4.44, 20.35], [-1.75, -1.77, 31.66], [-3.5, -0.82, 28.82], [-1.75, -1.79, 25.86], [-3.55, -0.8, 22.8], [-1.78, -1.71, 19.88], [-12.26, -13.7, 31.66], [-14.01, -12.74, 28.82], [-12.26, -13.72, 25.86], [-14.01, -12.74, 22.94], [-12.09, -13.74, 20.06], [-14.02, -10.71, 31.66], [-5.25, -9.76, 28.82], [-14.01, -10.74, 25.86], [-5.23, -9.76, 22.99], [-13.77, -10.6, 20.27], [-5.26, -7.73, 31.66], [-7.0, -6.78, 28.82], [-5.25, -7.76, 25.86], [-7.01, -6.87, 22.9], [-4.83, -7.77, 18.89], [-7.01, -4.75, 31.66], [-8.76, -3.8, 28.82], [-7.0, -4.78, 25.86], [-8.69, -3.73, 23.04], [-7.22, -5.17, 20.12], [-8.76, -1.77, 31.66], [-10.51, -0.82, 28.82], [-8.76, -1.79, 25.86], [-10.52, -0.81, 22.73], [-8.88, -1.15, 19.27], [-8.76, -13.7, 31.66], [-10.51, -12.74, 28.82], [-8.76, -13.72, 25.86], [-10.5, -12.75, 22.98], [-8.82, -13.49, 19.77], [-10.51, -10.71, 31.66], [-12.26, -9.76, 28.82], [-10.51, -10.74, 25.86], [-12.27, -9.69, 23.14], [-10.69, -10.64, 20.37], [-12.26, -7.73, 31.66], [-3.5, -6.78, 28.82], [-12.26, -7.76, 25.86], [-3.54, -6.81, 22.83], [-12.25, -7.42, 19.87], [-3.5, -4.75, 31.66], [-5.25, -3.8, 28.82], [-3.5, -4.78, 25.86], [-5.26, -3.85, 23.03], [-3.5, -4.77, 19.95], [-5.26, -1.77, 31.66], [-7.0, -0.82, 28.82], [-5.25, -1.79, 25.86], [-7.04, -0.82, 22.89], [-5.57, -2.14, 19.93]], "relaxed_positions_A": [[-8.85, -7.67, 6.74], [-9.55, -0.21, 6.74], [-6.99, -13.77, 6.84], [-6.14, -6.32, 6.83], [-7.47, -11.24, 6.99], [-5.68, -3.79, 6.99], [-6.98, -1.7, 7.52], [-6.16, -9.15, 7.52], [-8.8, -5.02, 7.73], [-9.59, -12.48, 7.73], [-8.87, -9.75, 8.7], [-9.52, -2.3, 8.71], [-5.69, -14.63, 9.12], [-7.45, -7.17, 9.12], [-10.09, -7.14, 9.19], [-8.31, -14.59, 9.2], [-6.94, -12.02, 9.41], [-6.19, -4.57, 9.41], [-7.02, -1.97, 10.52], [-6.12, -9.42, 10.52], [-8.67, -5.07, 10.8], [-9.72, -12.52, 10.8], [-8.34, -10.48, 10.96], [-10.06, -3.03, 10.96], [-8.69, -8.09, 11.41], [-9.71, -0.64, 11.41], [-6.94, -14.16, 11.71], [-6.2, -6.7, 11.71], [-6.2, -4.17, 12.66], [-6.94, -11.62, 12.66], [-9.74, -10.26, 12.98], [-8.67, -2.8, 12.99], [-10.06, -7.83, 13.42], [-8.32, -0.39, 13.42], [-9.72, -13.26, 13.59], [-8.65, -5.81, 13.62], [-6.11, -1.48, 13.87], [-7.05, -8.94, 13.88], [-6.06, -6.31, 15.2], [-6.99, -13.76, 15.01], [-8.37, -11.2, 15.21], [-10.06, -3.74, 15.22], [-7.4, -3.73, 15.28], [-5.73, -11.19, 15.25], [-9.68, -8.63, 15.68], [-8.82, -1.16, 15.7], [-9.67, -13.41, 16.56], [-8.8, -5.93, 16.64], [-6.15, -1.68, 16.95], [-7.06, -9.19, 16.87], [-6.98, -6.87, 17.88], [-7.51, -14.58, 17.46], [-5.89, -4.59, 17.58], [-7.07, -12.08, 17.54], [-9.61, -10.72, 17.74], [-8.73, -3.37, 17.68], [-3.59, -7.67, 6.74], [-4.29, -0.21, 6.74], [-12.25, -13.77, 6.84], [-11.4, -6.32, 6.83], [-12.72, -11.24, 6.99], [-10.93, -3.79, 6.99], [-1.72, -1.7, 7.52], [-11.42, -9.15, 7.52], [-3.54, -5.02, 7.73], [-14.85, -12.48, 7.73], [-3.62, -9.75, 8.7], [-4.26, -2.3, 8.71], [-10.94, -14.63, 9.12], [-12.71, -7.17, 9.12], [-4.83, -7.14, 9.19], [-13.56, -14.59, 9.2], [-12.2, -12.02, 9.41], [-11.45, -4.57, 9.41], [-1.76, -1.97, 10.52], [-11.38, -9.42, 10.52], [-3.42, -5.07, 10.8], [-4.46, -12.52, 10.8], [-13.6, -10.48, 10.96], [-4.8, -3.03, 10.96], [-3.44, -8.09, 11.41], [-4.45, -0.64, 11.41], [-12.19, -14.16, 11.71], [-11.46, -6.7, 11.71], [-11.46, -4.17, 12.66], [-12.19, -11.62, 12.66], [-4.47, -10.25, 12.98], [-3.41, -2.8, 12.97], [-4.87, -7.81, 13.42], [-3.05, -0.37, 13.39], [-14.97, -13.26, 13.6], [-3.44, -5.8, 13.6], [-0.84, -1.48, 13.86], [-12.29, -8.93, 13.87], [-11.42, -6.3, 14.94], [-12.25, -13.75, 15.0], [-13.6, -11.18, 15.24], [-4.77, -3.7, 15.22], [-2.14, -3.69, 15.29], [-11.01, -11.17, 15.31], [-4.31, -8.64, 15.64], [-3.55, -1.12, 15.61], [-14.9, -13.38, 16.61], [-3.42, -5.92, 16.63], [-0.78, -1.68, 16.98], [-12.32, -9.25, 17.11], [-11.04, -7.07, 17.33], [-12.79, -14.56, 17.42], [-11.45, -4.62, 17.61], [-12.33, -12.09, 17.63], [-4.52, -10.6, 17.69], [-3.45, -3.0, 17.7], [-5.28, -13.71, 31.39], [-7.03, -12.76, 28.56], [-5.28, -13.73, 25.6], [-7.04, -12.72, 22.69], [-5.32, -13.47, 19.74], [-7.03, -10.73, 31.39], [-8.78, -9.78, 28.56], [-7.03, -10.75, 25.6], [-8.77, -9.76, 22.89], [-7.02, -10.43, 19.99], [-8.78, -7.75, 31.39], [-10.53, -6.8, 28.56], [-8.78, -7.77, 25.6], [-10.46, -6.82, 22.67], [-9.15, -7.92, 19.19], [-10.53, -4.77, 31.39], [-1.77, -3.81, 28.56], [-10.53, -4.79, 25.6], [-1.81, -3.81, 22.9], [-10.45, -4.56, 20.3], [-1.77, -1.79, 31.39], [-3.52, -0.83, 28.56], [-1.77, -1.81, 25.6], [-3.57, -0.8, 22.7], [-1.78, -1.78, 19.93], [-12.29, -13.71, 31.39], [-14.04, -12.76, 28.56], [-12.28, -13.73, 25.6], [-14.03, -12.77, 22.8], [-12.12, -13.81, 20.06], [-14.04, -10.73, 31.39], [-5.28, -9.78, 28.56], [-14.04, -10.75, 25.6], [-5.25, -9.77, 22.86], [-13.81, -10.72, 20.23], [-5.28, -7.75, 31.39], [-7.03, -6.8, 28.56], [-5.28, -7.77, 25.6], [-7.04, -6.92, 22.73], [-4.81, -7.79, 18.9], [-7.03, -4.77, 31.39], [-8.78, -3.81, 28.56], [-7.03, -4.79, 25.6], [-8.73, -3.77, 22.89], [-7.25, -5.07, 20.08], [-8.78, -1.79, 31.39], [-10.53, -0.83, 28.56], [-8.78, -1.81, 25.6], [-10.54, -0.83, 22.66], [-8.83, -1.39, 19.48], [-8.78, -13.71, 31.39], [-10.53, -12.76, 28.56], [-8.78, -13.73, 25.6], [-10.51, -12.77, 22.88], [-8.89, -13.52, 19.71], [-10.53, -10.73, 31.39], [-12.28, -9.78, 28.56], [-10.53, -10.75, 25.6], [-12.29, -9.72, 22.99], [-10.68, -10.7, 20.4], [-12.29, -7.75, 31.39], [-3.52, -6.8, 28.56], [-12.28, -7.77, 25.6], [-3.56, -6.84, 22.65], [-12.26, -7.53, 19.78], [-3.53, -4.77, 31.39], [-5.28, -3.81, 28.56], [-3.52, -4.79, 25.6], [-5.29, -3.9, 22.9], [-3.53, -4.86, 19.91], [-5.28, -1.79, 31.39], [-7.03, -0.83, 28.56], [-5.28, -1.81, 25.6], [-7.05, -0.87, 22.78], [-5.47, -2.14, 19.98]], "largest_force_eV_per_A": 0.041}, "notes_on_the_results": {"known_limit": "The crystals have begun to react or mix, which the values include, where atoms have lost at least half of their shortest bonds to their own crystal and are bonded to the other: 1 Ta of Ta₆S (from S to Ho). Where our DFT code holds a lanthanide's 4f shell in the core, it uses pslibrary's PAW files with an added f projector. That projector was set by agreement with VASP, so a repeat in VASP isn't wholly independent.", "warnings": ["The joined cell has rearranged, moving an atom of S in Ta₆S by 1.5 Å, and another search could end elsewhere."]}, "run_times": ["structure search with the learned potential PET-MAD and D3 (187 atoms): 345 s on 16 vCPUs (AMD EPYC).", "r²SCAN+rVV10 relaxation of a slab in our DFT code, 4 runs (75 to 187 atoms): 56 to 3,943 s each on 16 vCPUs (AMD EPYC, Intel Xeon).", "r²SCAN+rVV10 single point of a slab in our DFT code (187 atoms): 323 s on 60 vCPUs (AMD EPYC).", "r²SCAN+rVV10 single point of a slab in our DFT code, 2 runs (75 to 112 atoms): 22 to 153 s each on 16 vCPUs (AMD EPYC, Intel Xeon)."]}